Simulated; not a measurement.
{"formula": "Zr2VAg", "space_group": "P4/mmm", "property": "plasma frequency and Fermi velocity", "method": {"name": "r²SCAN", "program": "The DFT code and BoltzTraP2 26.3.1", "known_error": "In our tests on 28 metals, its plasma frequencies missed the measured ones by 13% in the median and were mostly too high, most of all in the magnets Fe and FeSn, at 1.7 and 2.6 times the measured."}, "notes": ["BoltzTraP2 interpolated the bands from 840 irreducible k-points. The sums over the Fermi surface are at 300 K, without spin–orbit coupling. The plasma frequency is Drude's, unscreened. All electrons are taken to have one mean free path λ, which isn't calculated. Correlations that make electrons heavier are left out.", "These are the figures of the magnetic order that is given, and can change much with that order.", "The remaining notes are on the crystal's structure and ground state.", "r²SCAN can give a metal moments that are too large, or that the real one lacks, and can choose the wrong order."], "values": {"plasma_frequency_eV": 3.22, "rms_fermi_velocity_1e5_m_per_s": 3.13, "resistivity_times_mean_free_path_1e-16_ohm_m2": 15.7, "lowest_plasma_frequency_eV": 2.48, "highest_plasma_frequency_eV": 3.53, "resistivity_times_mean_free_path_along_best_axis_1e-16_ohm_m2": 12.9, "resistivity_times_mean_free_path_along_worst_axis_1e-16_ohm_m2": 27.6}, "structure": {"cell": {"a": 3.319, "c": 7.115}, "sites": [["Zr", "2g", 0, 0, 0.2338], ["V", "1c", 0.5, 0.5, 0], ["Ag", "1d", 0.5, 0.5, 0.5]], "relaxed_in": "r²SCAN", "starting_structure": "a calculated one from the Alexandria database"}, "ground_state": {"method": "r²SCAN", "program": "dft", "energy_above_hull_meV_per_atom": 51, "magnetic_order": "antiferromagnetic"}, "notes_on_the_results": {"notes": ["The plasma frequency is 3.53 eV in the ab plane and 2.48 along c, with a root mean square of 3.22. On their own k-mesh, these sums have 0.79 states per eV and atom at the Fermi level.", "The resistivity times λ is 12.9 × 10⁻¹⁶ Ω m² in the ab plane and 27.6 along c, with a harmonic mean of 15.7."]}, "run_times": {"this_property": ["r²SCAN single point with band energies, 7 runs (8 atoms, 1,350 k-points, spin-polarised): from 13 s (bands at 144 k-points) to 82 s (bands at 840 k-points) on 16 vCPUs, summing to 3.9 min.", "BoltzTraP2, band interpolation and Boltzmann transport, 4 runs (8 atoms, 12 bands): from 3 s (63 irreducible k-points) to 10 s (840 irreducible k-points) on 4 vCPUs, summing to 22 s.", "Together these used 64 vCPU-minutes."]}}